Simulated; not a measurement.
{"formula": "Ba2NpSe4", "space_group": "Pbam", "property": "relaxed structure and formation energy", "method": {"name": "r²SCAN+rVV10", "program": "dft", "known_error": "On compounds of Pa to Cm in our tests, with or without rVV10, it missed over 50 measured formation enthalpies by 0.07 to 0.08 eV per atom and 147 volumes by 2.2% on average. Its competing phases and elements may have used any of our builds."}, "notes": ["A learned potential took the relaxation's first steps, and DFT finished it. No distortion of lower symmetry was looked for, except any that an order of spins or orbitals brings, so the crystal may be unstable against one.", "In our tests the cohesive energies of Th to Cm missed by up to 1 eV per atom.", "A label such as Se1 counts that element's sites, in the structure's order.", "The formation energy is relative to bcc Ba, α-Np and trigonal Se.", "Our list of phases has no other structure of this formula, so none was compared.", "A partly filled 5f shell has several states in r²SCAN, and a calculation can end in one that is up to 0.1 eV per atom above the lowest, with another gap and another ranking of the magnetic orders.", "The moments on neptunium are the spins alone, without the orbital moment, which opposes the spin and is usually as large or larger. The real moments on neptunium, and their order, may be quite different, or they may vanish.", "Neptunium has no stable isotope, so this crystal is radioactive.", "r²SCAN+rVV10 can choose the wrong magnetic order, or give one to a crystal that really has none."], "caution": "Some of these results are doubtful; see the notes after them.", "values": {"formation_energy_eV_per_atom": -2.086, "energy_above_hull_meV_per_atom": 8, "cohesive_energy_eV_per_atom": 4.97, "band_gap_eV": 1.07, "gap_is_direct": false, "least_direct_gap_eV": 1.1, "density_g_per_cm3": 5.99, "volume_Å3_per_atom": 32.8, "magnetic_order": "ferromagnetic", "kind_of_order_is_decided_in_this_method": false, "net_moment_μB_per_formula_unit": 3.0, "dimensions_of_bonding": 3, "is_polar": false, "nearest_neighbours_Å": {"Np–Se": 2.76, "Ba–Se": 3.21}, "neighbours": {"Ba": "7 Se at 3.21 to 3.59 Å", "Np": "6 Se (2 at 2.76 and 4 at 2.92 Å) [NpSe₆ octahedron, angles 80 to 100°]", "Se1": "2 Np at 2.92 Å (100° apart) and 3 Ba (1 at 3.36, 1 at 3.38 and 1 at 3.59 Å)", "Se2": "1 Np at 2.76 Å and 4 Ba at 3.21 Å"}, "lowest_mixture_of_other_formulas": [{"formula": "Ba4NpSe6", "space_group": "R-3c", "share_of_atoms": 0.524, "formation_energy_eV_per_atom": -2.209, "structure_is_by_analogy": true}, {"formula": "BaNpSe3", "space_group": "Pnma", "share_of_atoms": 0.476, "formation_energy_eV_per_atom": -1.966, "structure_is_from": "Alexandria"}], "energy_above_that_mixture_meV_per_atom": 8}, "structure": {"cell": {"a": 8.039, "b": 12.78, "c": 4.469}, "sites": [["Ba", "4g", 0.083, 0.3199, 0], ["Np", "2b", 0, 0, 0.5], ["Se", "4g", 0.2176, 0.0524, 0], ["Se", "4h", 0.1316, 0.8003, 0.5]], "relaxed_in": "r²SCAN+rVV10", "before_relaxation": {"source": "a calculated one from the Alexandria database", "space_group": "Pbam", "cell": {"a": 8.099, "b": 12.951, "c": 4.518}, "sites": [["Ba", "4g", 0.0829, 0.3193, 0], ["Np", "2b", 0, 0, 0.5], ["Se", "4g", 0.2147, 0.0511, 0], ["Se", "4h", 0.1312, 0.8013, 0.5]]}}, "notes_on_the_results": {"notes": ["The hull is built from a list of measured and predicted phases of these elements, in the same method. Most of those were relaxed by a learned potential and then loosely by DFT, which in a few left the potential's cell as it was. Where a further search of such a phase's structure and magnetic order ended lower and lowers the hull, that result counts.", "Through its 7 Se, Ba shares faces with 2 Ba, edges with 3 Ba and 4 Np, and corners with 6 Ba and 2 Np. Through its 6 Se, Np shares edges with 8 Ba and 2 Np, and corners with 4 Ba.", "The magnetic order is undecided, since the states that were compared may fill their orbitals differently.", "The band gap is indirect, from the zone-boundary point k = (0.5, 0.5, 0.5) to the zone-boundary point k = (0, 0, 0.5). Both edges of the gap belong to the majority spin. The least direct gap within one spin lies at the zone-boundary point k = (0.5, 0.5, 0.5). r²SCAN puts the filled 5f levels of neptunium too high and the empty ones too low, so the real gap may be much wider than r²SCAN's. Here k is in the reciprocal axes of the conventional cell.", "Its bands and formation energy have no values with spin–orbit coupling, since the further runs for that didn't find the crystal's gap again, even without the coupling. In r²SCAN+rVV10 their gaps are 1.03 eV with it and 0.61 eV without it, on their own k-mesh."]}, "run_times": {"relaxation_and_ground_state": ["The learned potential PET-OMat, first guess at the structure, which DFT may not use (14 atoms): 12 s on 4 vCPUs (Intel Xeon).", "r²SCAN+rVV10 single point, 7 runs (spin-polarised): from 98 s (14 atoms, 16 k-points, light settings) to 6.0 min (28 atoms, 8 k-points, light settings) on 4 vCPUs (Intel Xeon), summing to 23 min.", "r²SCAN+rVV10 single point, 3 runs (spin-polarised): from 43 s (28 atoms, 15 k-points, light settings) to 1.7 min (28 atoms, 54 k-points) on 16 vCPUs (AMD EPYC), summing to 3.7 min.", "r²SCAN+rVV10 single point, 2 runs (28 atoms, 54 k-points, spin-polarised): 6.9 to 7.3 min each on 32 vCPUs (Intel Xeon).", "r²SCAN+rVV10 relaxation, 6 runs (spin-polarised): from 1.8 min (14 atoms, 48 k-points, 4 steps) to 13 min (28 atoms, 18 k-points, 4 steps) on 16 vCPUs, summing to 33 min.", "r²SCAN+rVV10 single point with band energies, 4 runs (14 atoms, spin-polarised): from 2.2 min (16 k-points, bands at 16 k-points) to 2.9 min (108 k-points, bands at 46 k-points) on 16 vCPUs, summing to 10 min.", "r²SCAN+rVV10+SOC single point with band energies (14 atoms, 16 k-points, bands at 16 k-points): 5.7 min on 16 vCPUs (Intel Xeon).", "Together these used 23 vCPU-hours."]}}